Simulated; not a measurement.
{"formula": "Mg5Rh2Pd", "space_group": "Pbam", "property": "electric field gradients and quadrupole couplings", "method": {"name": "r²SCAN", "program": "our DFT code", "known_error": "In our tests on 74 crystals, 83 quadrupole couplings of various elements lay typically 10% from the measured ones, and within 25% four times in five, though small ones can be far off."}, "notes": ["The gradients are for atoms at rest. Vzz is the tensor's principal value of largest size. A coupling is the size of eQVzz/h, for the isotope's tabulated quadrupole moment Q (Stone, IAEA, INDC(NDS)-0833, 2021). A site's number counts its element's sites in the structure's order.", "The gradient at Pd is what is left of large parts that cancel. In our repeats of gradients over 0.3 × 10²¹ V/m² that passed our other checks, our DFT code's and VASP's sizes differed by over a quarter at 3 of 36 sites of Pd and 12 of 55 of Pt."], "caution": "Some of these results are doubtful; see the notes after them.", "structure": {"cell": {"a": 5.532, "b": 10.784, "c": 4.362}, "sites": [["Mg", "2a", 0, 0, 0], ["Mg", "4g", 0.1138, 0.2651, 0], ["Mg", "4h", 0.174, 0.608, 0.5], ["Rh", "4h", 0.1647, 0.8632, 0.5], ["Pd", "2c", 0, 0.5, 0]], "relaxed_in": "r²SCAN", "starting_structure": "a calculated one from the Alexandria database"}, "values": {"sites": {"Mg1": {"Vzz_1e21_V_per_m2": 1.35, "asymmetry": 0.05, "Vzz_axis": "at 57° to its shortest bond (to Pd)", "isotope": "25Mg", "quadrupole_coupling_size_MHz": 6.48, "highest_NQR_line_MHz": 1.94}, "Mg2": {"Vzz_1e21_V_per_m2": 1.35, "asymmetry": 0.49, "Vzz_axis": "at 41° to its shortest bond (to Pd)", "isotope": "25Mg", "quadrupole_coupling_size_MHz": 6.47, "highest_NQR_line_MHz": 1.86}, "Mg3": {"Vzz_1e21_V_per_m2": 0.9, "asymmetry": 0.17, "Vzz_axis": "along c", "isotope": "25Mg", "quadrupole_coupling_size_MHz": 4.32, "highest_NQR_line_MHz": 1.29}, "Rh": {"Vzz_1e21_V_per_m2": 0.56, "asymmetry": 0.72}, "Pd": {"Vzz_1e21_V_per_m2": 8.38, "asymmetry": 0.36, "isotope": "105Pd", "quadrupole_coupling_size_MHz": 134, "highest_NQR_line_MHz": 39.2}}}, "ground_state": {"method": "r²SCAN", "program": "our DFT code", "energy_above_hull_meV_per_atom": 43, "magnetic_order": "none"}, "notes_on_the_results": {"notes": ["At Rh and Pd, a coarser mesh of k-points may change the gradient by up to a quarter, or by 0.04 × 10²¹ V/m² where it is small."]}, "run_times": {"this_property": ["Our DFT code, r²SCAN single point with electric field gradients, 2 runs (16 atoms): 14 s (792 k-points) and 14 s (360 k-points) on 16 vCPUs (AMD EPYC)."]}}